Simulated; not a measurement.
{"what": "The passage of one In atom through graphene with a divacancy whose 4 rim atoms each carry one H.", "series": ["Metals through graphene with a divacancy whose 4 rim atoms each carry one H (the metal changes)", "In through openings in graphene (the opening changes)"], "method": "Plane-wave PAW DFT in our DFT code, with a smooth cutoff about 510 eV, Gaussian smearing of 0.05 eV, a dipole correction and a search for lower electronic states at each minimum and top. Structures, and every value that names no other method, are from r²SCAN+rVV10 on a shifted 2×2 k-mesh, at its own lattice constant. The values of HSE06+rVV10, rev-vdW-DF2, RPBE are single points at those structures, and not their own minima or saddles. HSE06's rVV10 has our DFT code's own fitted damping. RPBE has no dispersion. Each value under energies includes the change that r²SCAN+rVV10 gave on a shifted 4×4 k-mesh. The periodic cell is neutral, with one guest, and the sheet free-standing, with no substrate, metal film or field. Energies are static, with no zero-point or thermal terms, and with collinear spin and no spin–orbit coupling.", "search": "The learned potential PET-MAD-S 1.6 proposed the structures: it dropped the atom on up to ten spots of each face (or of one, where they're alike) and put it at 16 random places in the sheet, all within 2.5 Å of the defect's middle, and relaxed 8 ways through, of which 1 had its minima relaxed in DFT. The minima and tops given here were then relaxed in r²SCAN+rVV10, with every atom free and the cell fixed, the tops by a climbing elastic band. The atom was also dropped into the widest channel in r²SCAN+rVV10 itself. The path is the lowest over all those hops, which may be joined through copies by symmetry. Hops that looked far lower than the highest weren't climbed. No path was tried on which the atom stays behind in place of one of the sheet's, so a lower route may exist. The landings and the path were chosen on the coarser k-mesh. In choosing the deepest minimum, one more within 0.15 eV of the lowest was also compared on the finer one.", "lab_check": "The barriers are unchecked, as we found no measured one for a metal's passage through a known opening. Against related measurements, mostly on supported sheets or bulk crystals, r²SCAN+rVV10 missed two of our marks. Taking a top under the free atom's energy plus 0.3 eV as passable, it gave 4 of 5 reported outcomes (3 of them inferred with DFT's help), but not the only one that was blocked, Au at bilayer silica. For K on graphene it gave a binding 46% (0.46 eV) stronger, and a height just over 7% lower, than those on graphite, against marks of 25% and 7%. It met our marks on 6 bond lengths in graphene's holes (1.2% off on average; 4 are EXAFS fits of N-doped carbon powders) and on adatoms' sites and magnetism (5 of 6 right, but not Co's site).", "known_errors": "The search can miss a lower path or minimum. A second one, with other random starts and twice the effort, moved 5 of 58 random cases' barriers by over 0.1 eV: one down by 0.4 eV (53%), and four up by 8 to 14%. Another learned potential led DFT to a barrier over 0.1 eV lower in 2 of 27 (by 4 to 5%), and to such a deeper minimum in 1 of 28 (by 7% of its binding). Cells about twice as large moved 10 barriers by 0.05 eV on average (1.5% of their mean, but 45% of the smallest), and their binding energies by up to 7%, though the cases that depend most on the k-mesh weren't among them. In 4 cases VASP, on the same structures, differed by up to 0.02 eV in the barrier (at most 8%) and up to 0.13 eV in the binding energy (29% of that one).", "definitions": "A minimum counts if the guest has pulled none of the sheet's atoms from its place and lies within 3.3 Å of the defect's axis, or else only where no other was found. A landing is the lowest such one that an atom dropped from that side relaxed into, which can lie within the sheet, or at which the proposed paths stopped at over 0.5 Å from the middle on that side, if the way from there has the same top. A barrier is the path's top over that landing, so it leaves out the energy to get away again afterwards. The binding energy is the free atom's and the empty sheet's, less that of the deepest minimum that counts, which needn't lie on the path. A height is over the sheet's middle plane, as that lies about the atom. The solid metal is tetragonal In.", "empty_sheet": {"cell": "C70H4", "unstrained_lattice_constant_A": 2.455, "faces_are_alike": true, "widest_straight_channel_radius_to_the_nuclei_A": 1.35, "buckling_A": 1.16, "cell_moment_muB": {"r²SCAN+rVV10": 0.0, "HSE06+rVV10": 0.0, "rev-vdW-DF2": 0.0, "RPBE": 0.0}, "work_function_of_the_upper_face_eV": 4.27, "about": "This is the lowest form that was found from starts near the plain cut. One whose atoms have hopped to other sites could be lower.", "largest_move_as_the_opening_relaxed_A": 1.48}, "free_atom_moment_muB": {"r²SCAN+rVV10": 1.0, "HSE06+rVV10": 1.0, "rev-vdW-DF2": 1.0, "RPBE": 1.0}, "energies": {"barrier_from_above_eV": {"r²SCAN+rVV10": 3.38, "HSE06+rVV10": 3.43, "rev-vdW-DF2": 3.42, "RPBE": 3.25}, "binding_energy_eV": {"r²SCAN+rVV10": 1.09, "HSE06+rVV10": 1.11, "rev-vdW-DF2": 1.03, "RPBE": 0.38}, "top_over_the_free_atom_eV": {"r²SCAN+rVV10": 2.29, "HSE06+rVV10": 2.32, "rev-vdW-DF2": 2.39, "RPBE": 2.87}, "deepest_minimum_over_the_solid_metal_eV": {"r²SCAN+rVV10": 1.56}, "top_over_the_solid_metal_eV": {"r²SCAN+rVV10": 4.93}, "deepest_minimum_over_an_adatom_on_the_perfect_sheet_eV": {"r²SCAN+rVV10": -0.15, "HSE06+rVV10": -0.17, "rev-vdW-DF2": -0.09, "RPBE": -0.01}, "top_over_an_adatom_on_the_perfect_sheet_eV": {"r²SCAN+rVV10": 3.23, "HSE06+rVV10": 3.26, "rev-vdW-DF2": 3.33, "RPBE": 3.24}}, "agreement": {"barrier_from_above": "The 4 functionals span 0.18 eV (5% of r²SCAN+rVV10's value), and agree on the sign.", "binding_energy": "The 4 functionals span 0.73 eV (67% of r²SCAN+rVV10's value), and agree on the sign.", "top_over_the_free_atom": "The 4 functionals span 0.58 eV (25% of r²SCAN+rVV10's value), and agree on the sign."}, "rates": {"about": "log₁₀ of the passages a second of an atom at the upper landing, by Arrhenius's law with an assumed, and not calculated, attempt frequency of 10¹³ per second. It leaves out getting away on the far side, and the atom's leaving by easier ways.", "at_100_C": {"r²SCAN+rVV10": -32.7, "HSE06+rVV10": -33.3, "rev-vdW-DF2": -33.2, "RPBE": -30.9, "spread_in_decades": 2.4}, "at_400_C": {"r²SCAN+rVV10": -12.3, "HSE06+rVV10": -12.7, "rev-vdW-DF2": -12.6, "RPBE": -11.3, "spread_in_decades": 1.3}}, "landing_from_above": {"height_A": 2.32, "nearest_neighbours_A": {"C": [2.62, 2.63, 2.87]}, "guest_hirshfeld_moment_muB": 0.14, "guest_bader_charge_e": 0.62, "largest_move_of_a_sheet_atom_A": 0.1, "cell_moment_muB": {"r²SCAN+rVV10": 1.0, "HSE06+rVV10": 1.0, "rev-vdW-DF2": 0.78, "RPBE": 0.9}, "about_the_moments": "On the finer k-mesh r²SCAN+rVV10 gives the cell 0.64 μB, so these moments, and the splitting of any levels, come partly from the coarser one.", "work_function_of_the_upper_face_eV": 3.7}, "top_of_the_path": {"height_A": 0.02, "nearest_neighbours_A": {"C": [2.13, 2.14, 2.28, 2.28]}, "guest_hirshfeld_moment_muB": 0.0, "guest_bader_charge_e": 1.31, "largest_move_of_a_sheet_atom_A": 1.35, "cell_moment_muB": {"r²SCAN+rVV10": 0.0, "HSE06+rVV10": 0.0, "rev-vdW-DF2": 0.0, "RPBE": 0.0}, "work_function_of_the_upper_face_eV": 4.11, "energy_of_bending_the_sheet_alone_eV": 5.43}, "path": {"about": "From above to below, in r²SCAN+rVV10, without the finer mesh. Energies count from the landing from above, and the images' include the smearing's entropy.", "steps": [{"minimum_eV": 0.0, "height_A": 2.32, "nearest_neighbours_A": {"C": [2.62, 2.63, 2.87]}}, {"hop": "climbed", "top_eV": 3.39, "images_height_A": [2.32, 2.35, 2.07, 1.33, 0.02, -1.45, -2.07, -2.27, -2.32], "images_eV": [0.0, 1.21, 1.84, 2.52, 3.39, 2.4, 1.88, 1.28, 0.0], "images_cell_moment_muB": [1.0, 1.0, 1.0, 1.0, 0.0, 1.0, 1.0, 1.0, 1.0]}, {"minimum_eV": 0.0, "height_A": -2.32, "nearest_neighbours_A": {"C": [2.62, 2.63, 2.87]}}], "crosses_this_far_from_the_axis_A": 0.0}, "structures": {"about": "Cartesian positions in Å, from r²SCAN+rVV10, of the guest and of 24 of the sheet's atoms about its way.", "cell": [[14.728, 0.0, 0.0], [-7.364, 12.755, 0.0], [0.0, 0.0, 14.0]], "empty": ["C -1.83 2.49 0.25", "C -0.61 1.87 0.58", "C 1.84 -3.91 -0.16", "C 0.61 -1.87 -0.58", "C 1.83 -2.49 -0.25", "C 1.92 0.40 0.58", "C 3.07 -0.34 0.25", "C 0.61 2.52 0.52", "C 1.87 1.79 0.52", "C 0.62 3.92 0.30", "C 3.05 -1.76 0.00", "C 3.08 2.50 0.30", "C -4.30 -0.36 -0.16", "C -3.08 -2.50 -0.30", "C -3.07 0.34 -0.25", "C -1.92 -0.40 -0.58", "C -3.05 1.76 0.00", "C -0.62 -3.92 -0.30", "C -1.87 -1.79 -0.52", "C -0.61 -2.52 -0.52", "H -1.04 0.14 -0.86", "H -0.64 0.83 0.86", "H 1.04 -0.14 0.86", "H 0.64 -0.83 -0.86"], "landing_from_above": ["In -0.99 -1.66 1.91", "C -1.82 2.49 0.28", "C -0.60 1.88 0.59", "C 1.84 -3.91 -0.15", "C 0.60 -1.85 -0.49", "C 1.83 -2.48 -0.18", "C 1.93 0.42 0.60", "C 3.07 -0.33 0.29", "C 0.63 2.54 0.54", "C 1.88 1.81 0.55", "C 0.63 3.93 0.32", "C 3.04 -1.76 0.06", "C 3.09 2.51 0.32", "C -4.30 -0.36 -0.16", "C -3.10 -2.52 -0.37", "C -3.06 0.34 -0.20", "C -1.90 -0.41 -0.50", "C -3.04 1.75 0.04", "C -0.63 -3.94 -0.36", "C -1.88 -1.81 -0.55", "C -0.62 -2.54 -0.54", "H -1.02 0.13 -0.78", "H -0.60 0.84 0.85", "H 1.03 -0.10 0.86", "H 0.63 -0.82 -0.78"], "top_of_the_path": ["In 0.00 0.00 0.02", "C -1.84 2.47 0.25", "C -0.64 1.83 0.91", "C 1.84 -3.88 -0.23", "C 0.64 -1.83 -0.89", "C 1.84 -2.47 -0.25", "C 2.00 0.41 1.02", "C 3.09 -0.34 0.46", "C 0.67 2.55 0.81", "C 1.91 1.85 0.84", "C 0.64 3.92 0.52", "C 3.02 -1.76 0.14", "C 3.11 2.52 0.49", "C -4.30 -0.37 -0.27", "C -3.11 -2.52 -0.50", "C -3.09 0.33 -0.45", "C -2.00 -0.41 -1.01", "C -3.02 1.76 -0.13", "C -0.64 -3.92 -0.52", "C -1.91 -1.85 -0.84", "C -0.67 -2.55 -0.80", "H -1.48 0.08 -1.84", "H -0.91 1.60 1.95", "H 1.49 -0.07 1.85", "H 0.90 -1.57 -1.93"]}, "run_times": ["relaxation with r²SCAN+rVV10 in our DFT code (2 atoms): 4 s on 8 vCPUs (AMD EPYC).", "starting structures, relaxed by the learned potential PET-MAD-S 1.6 (74 atoms): 76 s on 4 vCPUs (AMD EPYC).", "r²SCAN+rVV10 relaxations in our DFT code, with searches for lower electronic states, 17 runs (74 to 75 atoms): 94 to 480 s each on 16 vCPUs (AMD EPYC).", "a search for resting places and paths, by the learned potential PET-MAD-S 1.6 (75 atoms): 964 s on 8 vCPUs (AMD EPYC).", "r²SCAN+rVV10 climbing elastic band in our DFT code, with a search for lower electronic states at its top (75 atoms): 1,807 s on 16 vCPUs (AMD EPYC).", "single points in our DFT code, with searches for lower electronic states, by r²SCAN+rVV10, rev-vdW-DF2, RPBE, 5 runs (1 to 75 atoms): 274 to 849 s each on 16 vCPUs (AMD EPYC, AMD EPYC 9755).", "HSE06+rVV10 single point in our DFT code, started from r²SCAN+rVV10's, with searches for lower electronic states, 4 runs (1 to 75 atoms): 32 to 37 s each on one H200.", "single points in our DFT code, with searches for lower electronic states, by r²SCAN+rVV10 (74 atoms): 271 s on 16 vCPUs (AMD EPYC).", "r²SCAN+rVV10 relaxation of the solid metal in our DFT code (1 atoms): 18 s on 8 vCPUs (AMD EPYC)."]}